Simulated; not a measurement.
{"formula": "Ag2HgGeTe3S", "space_group": "Cm", "property": "Raman spectrum", "method": {"name": "harmonic modes at Γ, from force constants by displacements in r²SCAN+rVV10, and Born charges and Raman tensors by perturbation theory in r²SCAN, with Placzek's formula for a powder's areas at 532 nm and 300 K, off resonance", "program": "The DFT code, with our own scripts for the modes, their symmetries and their areas", "known_error": "In our tests on 40 insulators, half of 110 measured Raman lines were met within 1.4%, and nine in ten within 7%."}, "notes": ["Strongest means of largest area. Widths aren't calculated, and a narrow line may stand taller.", "Only a few kinds of bond are examined in naming a mode's motion, so it may also stretch others.", "Stability away from Γ wasn't calculated.", "The values leave out spin–orbit coupling.", "The remaining notes are on the crystal's structure and ground state.", "r²SCAN+rVV10 puts Cu's and Ag's filled d levels too high, so such a compound's gap is typically 0.6 to 1.1 eV too narrow, and can close."], "caution": "Some of these results are doubtful; see the notes after them.", "values": {"lines_allowed_by_symmetry": 21, "strongest_line_cm-1": null, "strongest_line_percent_of_area": null, "strongest_line_efficiency_1e-9_per_cm_per_sr": null, "total_efficiency_1e-9_per_cm_per_sr": null, "lines": [{"frequency_cm-1": 19, "symmetry": "A″", "area_percent_of_strongest": null, "kinetic_energy_and_motion": "Ag 45%, Hg 28%, Te 25%"}, {"frequency_cm-1": 27, "symmetry": "A′", "area_percent_of_strongest": null, "kinetic_energy_and_motion": "Hg 64%, Ag 19%, Te 16%"}, {"frequency_cm-1": 36, "symmetry": "A″", "area_percent_of_strongest": null, "kinetic_energy_and_motion": "Ag 62%, Te 28%"}, {"frequency_cm-1": 42, "symmetry": "A′", "area_percent_of_strongest": null, "kinetic_energy_and_motion": "Hg 46%, Te 26%, Ag 17%"}, {"frequency_cm-1": 57, "symmetry": "A′", "area_percent_of_strongest": null, "kinetic_energy_and_motion": "Ag 62%"}, {"frequency_cm-1": 57, "symmetry": "A″", "area_percent_of_strongest": null, "kinetic_energy_and_motion": "Ag 66%, Te 25%"}, {"frequency_cm-1": 89, "symmetry": "A′", "area_percent_of_strongest": null, "kinetic_energy_and_motion": "Ag 46%, Te 22%"}, {"frequency_cm-1": 95, "symmetry": "A′", "area_percent_of_strongest": null, "kinetic_energy_and_motion": "Ag 43%, Te 43%"}, {"frequency_cm-1": 96, "symmetry": "A″", "area_percent_of_strongest": null, "kinetic_energy_and_motion": "Te 35%, Ag 31%, Hg 27%"}, {"frequency_cm-1": 127, "symmetry": "A″", "area_percent_of_strongest": null, "kinetic_energy_and_motion": "Te 71%, Ag 21%"}, {"frequency_cm-1": 127, "symmetry": "A′", "area_percent_of_strongest": null, "kinetic_energy_and_motion": "Te 85%"}, {"frequency_cm-1": 132, "symmetry": "A″", "area_percent_of_strongest": null, "kinetic_energy_and_motion": "Te 70%, Ag 21%"}, {"frequency_cm-1": 132, "symmetry": "A′", "area_percent_of_strongest": null, "kinetic_energy_and_motion": "Te 58%, Ag 28%"}, {"frequency_cm-1": 142, "symmetry": "A″", "area_percent_of_strongest": null, "kinetic_energy_and_motion": "Te 73%, Ag 18%"}, {"frequency_cm-1": 143, "symmetry": "A′", "area_percent_of_strongest": null, "kinetic_energy_and_motion": "Te 64%, Hg 17%"}, {"frequency_cm-1": 163, "symmetry": "A′", "area_percent_of_strongest": null, "kinetic_energy_and_motion": "Te 58%, Ge 26%, S 16%; stretches Ge–Te"}, {"frequency_cm-1": 208, "symmetry": "A″", "area_percent_of_strongest": null, "kinetic_energy_and_motion": "Ge 70%, Te 29%; shifts GeS groups"}, {"frequency_cm-1": 212, "symmetry": "A′", "area_percent_of_strongest": null, "kinetic_energy_and_motion": "Ge 60%, Te 28%; shifts GeS groups"}, {"frequency_cm-1": 226, "symmetry": "A′", "area_percent_of_strongest": null, "kinetic_energy_and_motion": "S 74%; turns GeS groups"}, {"frequency_cm-1": 246, "symmetry": "A″", "area_percent_of_strongest": null, "kinetic_energy_and_motion": "S 84%; turns GeS groups"}, {"frequency_cm-1": 360, "symmetry": "A′", "area_percent_of_strongest": null, "kinetic_energy_and_motion": "S 68%, Ge 31%; stretches Ge–S"}], "optical_modes_by_where_symmetry_allows_them": {"Raman and infrared": "12A′ + 9A″"}, "mean_electronic_permittivity": 12.02}, "structure": {"cell": {"a": 8.753, "b": 8.765, "c": 7.413, "beta": 125.43}, "sites": [["Ag", "4b", 0, 0.217, 0], ["Hg", "2a", 0.4256, 0, 0.5103], ["Ge", "2a", 0.9636, 0, 0.5453], ["Te", "2a", 0.3332, 0, 0.8138], ["Te", "4b", 0.3771, 0.2689, 0.2792], ["S", "2a", 0.8436, 0, 0.7389]], "relaxed_in": "r²SCAN+rVV10", "starting_structure": "a calculated one from the Open Quantum Materials Database"}, "ground_state": {"method": "r²SCAN+rVV10", "program": "dft", "energy_above_hull_meV_per_atom": 37, "magnetic_order": "none"}, "notes_on_the_results": {"notes": ["In r²SCAN+rVV10 the least direct gap is only 0.35 eV, under our limit of 0.7 eV, below which a response of third order depends strongly on the gap, and may not be converged. So the lines' areas are unsettled, and nothing that rests on them counts as a value.", "Its lines under 50 cm⁻¹ aren't counted among the strongest, in the shares or in the efficiencies. They lie close to the laser's own line, and their areas go nearly as the inverse square of an unsure frequency. As calculated, and in percent of the strongest line above 50 cm⁻¹, those areas are 10 at 19, 158 at 27, 7 at 36 and 10 at 42 cm⁻¹.", "By the unsettled areas, the line of largest area above 50 cm⁻¹, at 163 cm⁻¹ and of symmetry A′, has an efficiency of 67019 × 10⁻⁹ per cm and steradian, and 45% of the area of all the transverse lines above 50 cm⁻¹. Together, they have 148785 × 10⁻⁹ per cm and steradian.", "In the vibration at 163 cm⁻¹, with the largest move of an atom taken as 0.1 Å, the first-order changes of length include +0.07 to +0.12 Å for Ge–Te (2.61 to 2.64 Å long, and changing most at 2.64) and −0.03 to −0.02 Å for Ag–Te (2.73 to 2.84 Å long, and changing most at 2.80).", "For the three strongest lines above 50 cm⁻¹ by the unsettled areas, the sites with at least 15% of the kinetic energy are: Te1 (30%), Te2 (27%), Ge (26%) and S (16%) in the A′ line at 163 cm⁻¹; Te2 (58%) and Te1 (27%) in the A′ line at 127 cm⁻¹; Ge (70%) and Te2 (29%) in the A″ line at 208 cm⁻¹. An element's sites are numbered in the structure's order.", "With a least direct gap of only 0.35 eV in r²SCAN+rVV10, the Raman strengths are rough, and in our test a gap of 1.2 eV gave ZnO the wrong strongest line. They grow fast as a gap narrows, so any error in the gap shows in them, and a laser of 2.33 eV that is near the real gap, or above it, gives other strengths, by resonance.", "The lowest frequency is too near zero to tell whether the crystal would distort, since for such a vibration a real one under 20 cm⁻¹ can't be told from an imaginary one.", "Polar modes are given at their transverse frequencies, with only the Raman area that is scattered within about 15 cm⁻¹ of those. Their longitudinal and oblique waves scatter at other frequencies, up to 375 cm⁻¹, and are left out of the lines, the total and the shares."]}, "run_times": {"this_property": ["r²SCAN+rVV10 finite-difference Γ-point phonons with their ground state (8 atoms, 180 k-points): 3.0 min on 16 vCPUs (AMD EPYC).", "r²SCAN DFPT permittivity and Born charges with their ground state (8 atoms, 180 k-points, further k-points of its own for the field's response): 2.1 min on 16 vCPUs (AMD EPYC).", "r²SCAN DFPT Raman tensors and χ⁽²⁾ with their ground state (8 atoms, 48 k-points, 294-point k-mesh for the density and further k-points of its own for the field's response): 36 min on 16 vCPUs (AMD EPYC).", "Together these used 11 vCPU-hours."]}}